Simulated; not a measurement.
{"formula": "Mg6SeS5", "space_group": "C2/m", "property": "point defect", "of": {"defect": "N on Se's site"}, "method": {"name": "HSE06 supercell at one k-point, with the atoms held where r²SCAN left them after a search in PBEsol, and corrected for its size", "program": "VASP 6.6.1, with our DFT code for the band gap and the permittivities, and pydefect 0.10.1 for the correction", "known_error": "Only two deep acceptors' levels were checked, which were 0.06 and 0.13 eV deeper than measured; it binds localised holes less deeply than our study in r²SCAN, by up to 2 eV in the widest gaps."}, "notes": ["Charges from +1 to −1 were calculated, in a supercell of 48 atoms whose images lie 9.8 Å apart. There, at one mean-value k-point, away from Γ, VASP relaxed seven defect structures with PBEsol, and then, with r²SCAN, the best at each charge that the defect held. A relaxation stops, often at its first step in the second functional, once it is predicted to gain under 4 meV more in the first or 8 meV in the second, and that gain is counted. One that runs out of steps may have up to 50 meV left. The size correction (after Kumagai and Oba) uses a static permittivity of 15.3.", "Only the nearest neighbours are listed, so longer bonds may be left out.", "The remaining notes are on the crystal's structure and ground state.", "The gap in r²SCAN is typically 20 to 30% too narrow, by our tests."], "caution": "Some of these results are doubtful; see the notes after them.", "structure": {"cell": {"a": 6.43, "b": 11.138, "c": 6.428, "beta": 109.47}, "sites": [["Mg", "4i", 0.2568, 0, 0.7463], ["Mg", "8j", 0.245, 0.3293, 0.7475], ["Se", "2a", 0, 0, 0], ["S", "2d", 0, 0.5, 0.5], ["S", "4g", 0, 0.3336, 0], ["S", "4h", 0, 0.1667, 0.5]], "relaxed_in": "r²SCAN", "starting_structure": "a calculated one from the Alexandria database"}, "values": {"host_band_gap_eV": 3.54, "stable_charges": [0, -1], "further_charges_may_be_stable": true, "transition_levels": [{"charges": "0/-1", "above_valence_band_eV": 0.34, "below_conduction_band_eV": 3.2}]}, "ground_state": {"method": "r²SCAN", "program": "our DFT code", "energy_above_hull_meV_per_atom": 9, "magnetic_order": "none"}, "notes_on_the_results": {"notes": ["VASP then ran HSE06 on two of the defect's structures and on the perfect cell, with the atoms held. Those are the states that were stable in r²SCAN or might become so, and the hybrid hasn't tested any other charge. The valence-band top is the perfect cell's highest level, moved by r²SCAN's step from its k-point to the true top, and the gap of 3.5 eV is HSE06's by our DFT code.", "As the Fermi level rises through the gap, the defect's charge goes from 0 to −1. (0/−1) lies 0.34 eV above the valence-band top and 3.20 eV below the conduction-band bottom. No positive state was found to be stable in the gap (but no starting structure put a second hole into the first one's distortion).", "Counting from the valence-band top, the study from r²SCAN's energies, in the same gap, has (0/−1) at 0.60 eV. That study's energy at a charge of 0 isn't plain r²SCAN's, whose self-interaction tends to spread a carrier. The trapped hole's energy is taken from its orbital, as calculated in the same structure without that carrier.", "At a charge of −1, it has 6 Mg at 2.24 Å, where Se had 6 Mg at 2.68 Å. At a charge of 0, with one unpaired electron and 78% of the atoms' spin on one N, it has 6 Mg at 2.24 to 2.72 Å, where Se had 6 Mg at 2.68 Å.", "With self-interaction taken out, the study in r²SCAN traps a hole 0.60 eV from the valence-band top, at a charge of 0. Methods can differ by half an eV or more on such a carrier, even on one structure.", "HSE06 often makes so wide a gap too narrow, by a few tenths of an eV or, in the widest, by over 2 eV, so levels may lie further from one edge or both than is given, and one just inside the true gap may be missed."]}, "run_times": {"this_property": ["Our DFT code, r²SCAN single point (12 atoms, 36 k-points): 8 s on 4 vCPUs (AMD EPYC).", "Our DFT code, HSE06 single point with band energies (12 atoms, 3×3×3 k-mesh, bands at 3 k-points): 40 s on 16 vCPUs (AMD EPYC).", "Our DFT code, r²SCAN single point with band energies (12 atoms, 100 k-points, bands at 4 k-points): 9 s on 4 vCPUs (AMD EPYC).", "Our DFT code, r²SCAN DFPT Γ-point phonons, permittivity and Born charges with their ground state (12 atoms, 36 k-points, further k-points of its own for the field's response): 37 s on 16 vCPUs (AMD EPYC).", "pydefect, finite-size charge corrections, 11 runs: 1 to 3 s each on 4 vCPUs, summing to 24 s.", "Its runs, timed or not, include those on the perfect crystal, and the semilocal search for the defect's structures."]}}